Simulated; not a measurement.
{"material": "AlAs₀.₆₈₇₅Sb₀.₃₁₂₅/MgSe on InP(110)", "family": "junctions between semiconductors of different families", "design": {"substrate": "InP", "face": "110", "first": "AlAs0.6875Sb0.3125", "second": "MgSe"}, "junction": "AlAs₀.₆₈₇₅Sb₀.₃₁₂₅/MgSe on InP(110)", "substrate": "InP", "face": "110", "method": "VASP. Each layer is strained to the substrate's lattice and relaxed in r²SCAN+rVV10. Its band edges are HSE06's, plus the shift that spin–orbit coupling gives the valence edge in r²SCAN. A superlattice of the two, relaxed in r²SCAN, lines them up. An alloy's conduction edge is the centre of its lowest unfolded valley. Its valence edge comes from the centre of its cell's three top levels, split again by the standard three-band formula, with its parents' calculated splitting under this strain and the cell's own strength of spin–orbit coupling.", "check_against_measurements": {"summary": "Against 14 measured junctions between families, the barrier for holes missed by 0.38 eV on average and by up to 0.75. Ten have germanium or its tin alloy as one side, six of them from one laboratory, and all ten steps came out too large in size. Only two join a III–V to a II–VI, and both came out about 0.2 eV too small. The other two, with silicon and copper chloride, came out 0.6 eV too small, and silicon-rich layers were left out of these rules after that was seen. Ten were measured on (001), where the offset depends on the interface's make-up, and all were calculated on (110). Barriers for electrons missed by 0.34 on average, their changes were no better than predicting none, and the gaps weren't scored.", "properties": {"barrier for holes": {"bar": "missed, with values 0.38 eV off on average against a bar of 0.34, though its error in a change is 0.17 where predicting no change has 0.49", "least_change_taken_as_resolved": "0.65 eV"}}, "failed": {"barrier for electrons": "an error in a change of 0.34 eV, against a bar of 0.17 and 0.33 for predicting no change"}}, "limits": "The atoms are at rest and the interfaces abrupt. Each layer is taken as coherent and uniform, whether or not it could be grown so. This method's gaps are mostly too small, by up to about 0.3 eV in cubic III–V compounds, 0.5 in cubic II–VI ones and 0.9 in ZnO, so it can close a narrow gap that is really open. Real interfaces between families mix and dope each other, which is left out. Against the centre of the top levels in cells of 256 atoms, in r²SCAN without spin–orbit coupling, an alloy's valence edge was mostly within 0.04 eV, but up to 0.12 too low in alloys of very unlike anions, whose highest, partly localised level lay up to 0.18 above it. The small cell also mixes the valleys, so the conduction edge can lie 0.3 eV above the cell's lowest level, and is then uncertain by about 0.1.", "definition": "A barrier is the step in energy that a carrier meets in passing from the first layer into the second, as the mean of the superlattice's two interfaces. For electrons it is the second layer's conduction edge less the first's, and for holes the first layer's valence edge less the second's.", "barriers_eV": {"HSE06": {"electrons": -0.069, "holes": 2.02}, "HSE06 with spin–orbit coupling": {"electrons": -0.069, "holes": 2.016}}, "alignment_as_calculated": "of type II, with electrons in the second layer and holes in the first, whose edges lie 1.52 eV apart, though its smaller barrier is near enough to zero for the method's error to change the type", "first_layer": {"material": "AlAs0.6875Sb0.3125", "cell": "one special quasirandom structure of 32 atoms", "unstrained_a_by_Vegards_law_A": 5.821, "mean_strain_in_plane_percent": 1.1, "strain_along_growth_axis_percent": -0.59, "mean_tensile_stress_in_plane_GPa": 1.6, "mean_bond_lengths_A": {"Al–As": 2.491, "Al–Sb": 2.636}, "band_gap_eV": {"HSE06": 1.693, "HSE06 with spin–orbit coupling": 1.586}, "HSE06_valleys_above_conduction_edge_eV": {"X": [0.0, 0.0, 0.0], "Δ": [0.1, 0.1, 0.1], "Γ": [0.37], "L": [0.39, 0.39, 0.51, 0.54]}, "splitting_of_top_two_valence_bands_from_its_parents_under_this_strain_eV": 0.093, "small_cells_own_highest_level_above_the_valence_edge_eV": 0.05, "structure_before_relaxing": {"cell_A": [[8.323, 0.0, 0.0], [0.0, 11.77, 0.0], [0.0, 0.0, 8.178]], "symbols": ["Al", "As", "Al", "As", "Al", "Sb", "Al", "As", "Al", "As", "Al", "As", "Al", "As", "Al", "Sb", "Al", "As", "Al", "As", "Al", "As", "Al", "As", "Al", "As", "Al", "Sb", "Al", "Sb", "Al", "Sb"], "positions_A": [[0.0, 0.0, 1.022], [0.0, 1.471, 3.067], [2.081, 2.942, 3.067], [2.081, 4.414, 1.022], [0.0, 0.0, 5.111], [0.0, 1.471, 7.156], [2.081, 2.942, 7.156], [2.081, 4.414, 5.111], [0.0, 5.885, 1.022], [0.0, 7.356, 3.067], [2.081, 8.828, 3.067], [2.081, 10.299, 1.022], [0.0, 5.885, 5.111], [0.0, 7.356, 7.156], [2.081, 8.828, 7.156], [2.081, 10.299, 5.111], [4.161, 0.0, 1.022], [4.161, 1.471, 3.067], [6.242, 2.942, 3.067], [6.242, 4.414, 1.022], [4.161, 0.0, 5.111], [4.161, 1.471, 7.156], [6.242, 2.942, 7.156], [6.242, 4.414, 5.111], [4.161, 5.885, 1.022], [4.161, 7.356, 3.067], [6.242, 8.828, 3.067], [6.242, 10.299, 1.022], [4.161, 5.885, 5.111], [4.161, 7.356, 7.156], [6.242, 8.828, 7.156], [6.242, 10.299, 5.111]]}, "structure_after_relaxing": {"cell_A": [[8.323, 0.0, 0.0], [0.0, 11.77, 0.0], [0.0, 0.0, 8.184]], "symbols": ["Al", "As", "Al", "As", "Al", "Sb", "Al", "As", "Al", "As", "Al", "As", "Al", "As", "Al", "Sb", "Al", "As", "Al", "As", "Al", "As", "Al", "As", "Al", "As", "Al", "Sb", "Al", "Sb", "Al", "Sb"], "positions_A": [[0.1, 0.012, 1.142], [0.016, 1.582, 3.035], [2.074, 2.97, 3.065], [2.079, 4.42, 1.054], [-0.001, 0.112, 4.982], [0.01, 1.552, 7.179], [2.168, 3.067, 7.161], [2.08, 4.417, 5.08], [0.003, 5.825, 1.033], [0.019, 7.273, 3.055], [2.092, 8.711, 2.985], [2.087, 10.303, 1.071], [0.019, 5.843, 5.106], [0.032, 7.263, 7.178], [1.979, 8.822, 7.267], [2.084, 10.306, 5.089], [4.067, 0.083, 1.03], [4.145, 1.565, 3.05], [6.248, 2.953, 3.05], [6.242, 4.423, 1.055], [4.154, 0.178, 5.117], [4.141, 1.569, 7.186], [6.146, 3.047, 7.177], [6.242, 4.418, 5.082], [4.159, 5.767, 1.125], [4.137, 7.273, 3.051], [6.227, 8.613, 3.062], [6.239, 10.306, 1.059], [4.146, 5.787, 5.005], [4.145, 7.292, 7.171], [6.362, 8.724, 7.162], [6.232, 10.305, 5.075]]}}, "second_layer": {"material": "MgSe", "cell": "four atoms", "unstrained_a_by_Vegards_law_A": 5.934, "mean_strain_in_plane_percent": -0.83, "strain_along_growth_axis_percent": 0.78, "mean_tensile_stress_in_plane_GPa": -0.6, "mean_bond_lengths_A": {"Mg–Se": 2.562}, "band_gap_eV": {"HSE06": 3.644, "HSE06 with spin–orbit coupling": 3.533}, "HSE06_valleys_above_conduction_edge_eV": {"Γ": [-0.0], "X": [0.62, 0.62, 0.6], "Δ": [0.81, 0.81, 0.79], "L": [1.65, 1.65, 1.58, 1.58]}, "r2SCAN_splitting_of_top_two_valence_bands_eV": 0.054, "structure_before_relaxing": {"cell_A": [[4.161, 0.0, 0.0], [0.0, 5.885, 0.0], [0.0, 0.0, 4.217]], "symbols": ["Mg", "Se", "Mg", "Se"], "positions_A": [[0.0, 0.0, 1.054], [0.0, 1.471, 3.163], [2.081, 2.942, 3.163], [2.081, 4.414, 1.054]]}, "structure_after_relaxing": {"cell_A": [[4.161, 0.0, 0.0], [0.0, 5.885, 0.0], [0.0, 0.0, 4.229]], "symbols": ["Mg", "Se", "Mg", "Se"], "positions_A": [[-0.0, 0.008, 1.057], [0.0, 1.463, 3.172], [2.081, 2.95, 3.172], [2.081, 4.406, 1.057]]}}, "superlattice_before_relaxing": {"cell_A": [[8.323, 0.0, 0.0], [0.0, 11.77, 0.0], [0.0, 0.0, 33.282]], "symbols": ["Al", "As", "Al", "As", "Al", "Sb", "Al", "As", "Al", "As", "Al", "As", "Al", "As", "Al", "Sb", "Al", "As", "Al", "As", "Al", "As", "Al", "As", "Al", "As", "Al", "Sb", "Al", "Sb", "Al", "Sb", "Al", "As", "Al", "As", "Al", "Sb", "Al", "As", "Al", "As", "Al", "As", "Al", "As", "Al", "Sb", "Al", "As", "Al", "As", "Al", "As", "Al", "As", "Al", "As", "Al", "Sb", "Al", "Sb", "Al", "Sb", "Mg", "Se", "Mg", "Se", "Mg", "Se", "Mg", "Se", "Mg", "Se", "Mg", "Se", "Mg", "Se", "Mg", "Se", "Mg", "Se", "Mg", "Se", "Mg", "Se", "Mg", "Se", "Mg", "Se", "Mg", "Se", "Mg", "Se", "Mg", "Se", "Mg", "Se", "Mg", "Se", "Mg", "Se", "Mg", "Se", "Mg", "Se", "Mg", "Se", "Mg", "Se", "Mg", "Se", "Mg", "Se", "Mg", "Se", "Mg", "Se", "Mg", "Se", "Mg", "Se", "Mg", "Se", "Mg", "Se", "Mg", "Se"], "positions_A": [[0.1, 0.012, 1.142], [0.016, 1.582, 3.035], [2.074, 2.97, 3.065], [2.079, 4.42, 1.054], [8.321, 0.112, 4.982], [0.01, 1.552, 7.179], [2.168, 3.067, 7.161], [2.08, 4.417, 5.08], [0.003, 5.825, 1.033], [0.019, 7.273, 3.055], [2.092, 8.711, 2.985], [2.087, 10.303, 1.071], [0.019, 5.843, 5.106], [0.032, 7.263, 7.178], [1.979, 8.822, 7.267], [2.084, 10.306, 5.089], [4.067, 0.083, 1.03], [4.145, 1.565, 3.05], [6.248, 2.953, 3.05], [6.242, 4.423, 1.055], [4.154, 0.178, 5.117], [4.141, 1.569, 7.186], [6.146, 3.047, 7.177], [6.242, 4.418, 5.082], [4.159, 5.767, 1.125], [4.137, 7.273, 3.051], [6.227, 8.613, 3.062], [6.239, 10.306, 1.059], [4.146, 5.787, 5.005], [4.145, 7.292, 7.171], [6.362, 8.724, 7.162], [6.232, 10.305, 5.075], [0.1, 0.012, 9.326], [0.016, 1.582, 11.219], [2.074, 2.97, 11.249], [2.079, 4.42, 9.238], [8.321, 0.112, 13.166], [0.01, 1.552, 15.363], [2.168, 3.067, 15.345], [2.08, 4.417, 13.264], [0.003, 5.825, 9.217], [0.019, 7.273, 11.238], [2.092, 8.711, 11.169], [2.087, 10.303, 9.255], [0.019, 5.843, 13.29], [0.032, 7.263, 15.361], [1.979, 8.822, 15.451], [2.084, 10.306, 13.272], [4.067, 0.083, 9.214], [4.145, 1.565, 11.234], [6.248, 2.953, 11.234], [6.242, 4.423, 9.239], [4.154, 0.178, 13.3], [4.141, 1.569, 15.369], [6.146, 3.047, 15.36], [6.242, 4.418, 13.266], [4.159, 5.767, 9.309], [4.137, 7.273, 11.234], [6.227, 8.613, 11.246], [6.239, 10.306, 9.243], [4.146, 5.787, 13.189], [4.145, 7.292, 15.355], [6.362, 8.724, 15.346], [6.232, 10.305, 13.259], [0.0, 0.008, 17.425], [0.0, 1.463, 19.539], [2.081, 2.95, 19.539], [2.081, 4.406, 17.425], [0.0, 0.008, 21.653], [0.0, 1.463, 23.768], [2.081, 2.95, 23.768], [2.081, 4.406, 21.653], [0.0, 0.008, 25.882], [0.0, 1.463, 27.996], [2.081, 2.95, 27.996], [2.081, 4.406, 25.882], [0.0, 0.008, 30.111], [0.0, 1.463, 32.225], [2.081, 2.95, 32.225], [2.081, 4.406, 30.111], [0.0, 5.893, 17.425], [0.0, 7.348, 19.539], [2.081, 8.835, 19.539], [2.081, 10.291, 17.425], [0.0, 5.893, 21.653], [0.0, 7.348, 23.768], [2.081, 8.835, 23.768], [2.081, 10.291, 21.653], [0.0, 5.893, 25.882], [0.0, 7.348, 27.996], [2.081, 8.835, 27.996], [2.081, 10.291, 25.882], [0.0, 5.893, 30.111], [0.0, 7.348, 32.225], [2.081, 8.835, 32.225], [2.081, 10.291, 30.111], [4.161, 0.008, 17.425], [4.161, 1.463, 19.539], [6.242, 2.95, 19.539], [6.242, 4.406, 17.425], [4.161, 0.008, 21.653], [4.161, 1.463, 23.768], [6.242, 2.95, 23.768], [6.242, 4.406, 21.653], [4.161, 0.008, 25.882], [4.161, 1.463, 27.996], [6.242, 2.95, 27.996], [6.242, 4.406, 25.882], [4.161, 0.008, 30.111], [4.161, 1.463, 32.225], [6.242, 2.95, 32.225], [6.242, 4.406, 30.111], [4.161, 5.893, 17.425], [4.161, 7.348, 19.539], [6.242, 8.835, 19.539], [6.242, 10.291, 17.425], [4.161, 5.893, 21.653], [4.161, 7.348, 23.768], [6.242, 8.835, 23.768], [6.242, 10.291, 21.653], [4.161, 5.893, 25.882], [4.161, 7.348, 27.996], [6.242, 8.835, 27.996], [6.242, 10.291, 25.882], [4.161, 5.893, 30.111], [4.161, 7.348, 32.225], [6.242, 8.835, 32.225], [6.242, 10.291, 30.111]]}, "superlattice_after_relaxing": {"cell_A": [[8.323, 0.0, 0.0], [0.0, 11.77, 0.0], [0.0, 0.0, 33.282]], "symbols": ["Al", "As", "Al", "As", "Al", "Sb", "Al", "As", "Al", "As", "Al", "As", "Al", "As", "Al", "Sb", "Al", "As", "Al", "As", "Al", "As", "Al", "As", "Al", "As", "Al", "Sb", "Al", "Sb", "Al", "Sb", "Al", "As", "Al", "As", "Al", "Sb", "Al", "As", "Al", "As", "Al", "As", "Al", "As", "Al", "Sb", "Al", "As", "Al", "As", "Al", "As", "Al", "As", "Al", "As", "Al", "Sb", "Al", "Sb", "Al", "Sb", "Mg", "Se", "Mg", "Se", "Mg", "Se", "Mg", "Se", "Mg", "Se", "Mg", "Se", "Mg", "Se", "Mg", "Se", "Mg", "Se", "Mg", "Se", "Mg", "Se", "Mg", "Se", "Mg", "Se", "Mg", "Se", "Mg", "Se", "Mg", "Se", "Mg", "Se", "Mg", "Se", "Mg", "Se", "Mg", "Se", "Mg", "Se", "Mg", "Se", "Mg", "Se", "Mg", "Se", "Mg", "Se", "Mg", "Se", "Mg", "Se", "Mg", "Se", "Mg", "Se", "Mg", "Se", "Mg", "Se", "Mg", "Se"], "positions_A": [[0.09, 0.113, 1.088], [0.012, 1.738, 2.946], [2.079, 3.133, 3.061], [2.081, 4.542, 1.051], [8.321, 0.262, 4.907], [0.008, 1.695, 7.122], [2.166, 3.215, 7.149], [2.08, 4.571, 5.076], [0.003, 5.882, 1.118], [0.02, 7.431, 3.044], [2.085, 8.877, 2.957], [2.082, 10.442, 1.042], [0.018, 5.998, 5.091], [0.031, 7.42, 7.157], [1.978, 8.975, 7.251], [2.083, 10.456, 5.072], [4.074, 0.111, 1.153], [4.149, 1.723, 3.051], [6.243, 3.124, 3.049], [6.241, 4.547, 1.049], [4.157, 0.324, 5.104], [4.142, 1.72, 7.163], [6.147, 3.197, 7.159], [6.241, 4.576, 5.077], [4.158, 5.881, 1.063], [4.137, 7.431, 2.958], [6.233, 8.776, 3.009], [6.242, 10.403, 0.953], [4.145, 5.947, 4.942], [4.146, 7.446, 7.122], [6.362, 8.883, 7.154], [6.234, 10.449, 5.047], [0.1, 0.163, 9.283], [0.018, 1.727, 11.184], [2.071, 3.13, 11.235], [2.077, 4.575, 9.222], [8.322, 0.263, 13.139], [-0.004, 1.634, 15.365], [2.164, 3.103, 15.244], [2.072, 4.582, 13.26], [0.001, 5.982, 9.188], [0.02, 7.43, 11.202], [2.094, 8.866, 11.161], [2.087, 10.454, 9.24], [0.007, 6.018, 13.252], [-0.002, 7.413, 15.308], [1.987, 8.841, 15.36], [2.091, 10.461, 13.272], [4.066, 0.233, 9.183], [4.142, 1.723, 11.185], [6.251, 3.102, 11.203], [6.244, 4.576, 9.215], [4.159, 0.339, 13.238], [4.164, 1.694, 15.291], [6.158, 3.113, 15.228], [6.247, 4.582, 13.225], [4.16, 5.923, 9.271], [4.136, 7.42, 11.208], [6.225, 8.764, 11.276], [6.236, 10.453, 9.255], [4.152, 5.947, 13.176], [4.166, 7.379, 15.381], [6.338, 8.852, 15.395], [6.23, 10.458, 13.312], [-0.001, -0.102, 17.502], [0.001, 1.307, 19.635], [2.081, 2.776, 19.528], [2.074, 4.288, 17.423], [0.001, -0.145, 21.731], [0.001, 1.32, 23.824], [2.081, 2.803, 23.774], [2.08, 4.238, 21.645], [0.001, -0.14, 25.927], [-0.002, 1.309, 28.041], [2.081, 2.788, 27.998], [2.08, 4.25, 25.892], [0.004, -0.143, 30.157], [0.027, 1.383, 32.255], [2.079, 2.948, 32.302], [2.079, 4.249, 30.093], [0.001, 5.84, 17.363], [0.002, 7.193, 19.556], [2.081, 8.683, 19.566], [2.09, 10.167, 17.439], [0.001, 5.734, 21.667], [0.002, 7.186, 23.786], [2.081, 8.684, 23.789], [2.082, 10.142, 21.676], [0.001, 5.742, 25.912], [-0.001, 7.193, 28.035], [2.081, 8.687, 28.015], [2.081, 10.14, 25.903], [0.007, 5.729, 30.149], [0.034, 7.193, 32.292], [2.083, 8.806, 32.313], [2.083, 10.142, 30.124], [4.164, -0.01, 17.281], [4.162, 1.29, 19.518], [6.242, 2.778, 19.525], [6.249, 4.29, 17.415], [4.161, -0.133, 21.66], [4.161, 1.312, 23.784], [6.242, 2.804, 23.78], [6.242, 4.238, 21.647], [4.16, -0.134, 25.911], [4.163, 1.305, 28.043], [6.242, 2.799, 28.018], [6.243, 4.25, 25.902], [4.157, -0.131, 30.182], [4.135, 1.386, 32.306], [6.245, 2.903, 32.334], [6.244, 4.248, 30.133], [4.161, 5.76, 17.576], [4.159, 7.21, 19.671], [6.243, 8.674, 19.582], [6.232, 10.166, 17.471], [4.16, 5.722, 21.737], [4.16, 7.193, 23.827], [6.242, 8.678, 23.774], [6.241, 10.146, 21.675], [4.16, 5.736, 25.93], [4.162, 7.197, 28.035], [6.242, 8.685, 27.96], [6.242, 10.148, 25.868], [4.155, 5.719, 30.128], [4.128, 7.191, 32.251], [6.241, 8.669, 32.123], [6.24, 10.153, 30.042]]}, "run_times": ["r²SCAN+rVV10 relaxation of a strained layer in VASP, 2 runs (4 to 32 atoms): 126 to 1,669 s each on 16 vCPUs (AMD EPYC, Intel Xeon).", "r²SCAN and HSE06 levels of a strained layer in VASP, 2 runs (4 to 32 atoms): 70 to 722 s each on 16 vCPUs (AMD EPYC, Intel Xeon).", "r²SCAN levels of a strained layer, without and with spin–orbit coupling, in VASP, 2 runs (4 to 32 atoms): 43 to 308 s each on 16 vCPUs (AMD EPYC, Intel Xeon).", "r²SCAN relaxation of the superlattice in VASP (128 atoms): 1,308 s on 60 vCPUs (Intel Xeon)."]}